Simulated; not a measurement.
{"formula": "ZnS", "space_group": "P6_3mc", "property": "point defect", "of": {"defect": "In on Zn's site", "site": ["Zn", "2b", "1/3", "2/3", 0.1668]}, "method": {"name": "DD-RSH-CAM supercell at one k-point, with the atoms relaxed from where r²SCAN left them after a search in PBEsol, and corrected for its size, with r²SCAN's changes of energy in a larger supercell of 192 atoms", "program": "VASP 6.6.1, with our DFT code for the band gap and the permittivities, and pydefect 0.10.1 for the correction", "known_error": "Seventeen donors' levels were 0.19 eV from measured ones on average, but the six deeper than 0.1 eV were 0.4 off and the worst 1.7; those tests had no larger supercell and no relaxation in the hybrid."}, "notes": ["Only the nearest neighbours are listed, so longer bonds may be left out. An element's sites are numbered in the order in which the structure lists them.", "The remaining notes are on the crystal's structure and ground state.", "The gap in r²SCAN is typically 20 to 30% too narrow, by our tests."], "caution": "Some of these results are doubtful; see the notes after them.", "values": {"host_band_gap_eV": 4.11, "stable_charges": [1, -1], "further_charges_may_be_stable": true, "transition_levels": [{"charges": "+1/-1", "above_valence_band_eV": 3.72, "below_conduction_band_eV": 0.39}]}, "structure": {"cell": {"a": 3.81, "c": 18.689}, "sites": [["Zn", "2a", 0, 0, 0], ["Zn", "2b", "1/3", "2/3", 0.1668], ["Zn", "2b", "1/3", "2/3", 0.8332], ["S", "2a", 0, 0, 0.1251], ["S", "2b", "1/3", "2/3", 0.2916], ["S", "2b", "1/3", "2/3", 0.9581]], "relaxed_in": "r²SCAN", "starting_structure": "a calculated one from the Materials Project"}, "ground_state": {"method": "r²SCAN", "program": "our DFT code", "energy_above_hull_meV_per_atom": 0, "magnetic_order": "none"}, "notes_on_the_results": {"notes": ["Charges from +1 to −1 were calculated, in a supercell of 84 atoms whose images lie 10.1 Å apart. There, at one mean-value k-point, away from Γ, VASP relaxed 40 defect structures with PBEsol, and then, with r²SCAN, the best at each charge that the defect held. A relaxation stops, often at its first step in the second functional, once it is predicted to gain under 4 meV more in the first or 8 meV in the second, and that gain is counted. One that runs out of steps may have up to 50 meV left. The size correction (after Kumagai and Oba) uses a static permittivity of 8.4 to 8.6 by axis. Each of three sites of Zn had its own search through the charges. The numbers here are for the site Zn2, on which the defect costs least in r²SCAN, to within 0.05 eV, at a charge of 0.", "VASP then relaxed the perfect cell and four of the defect's structures in DD-RSH-CAM, on the same lattice. The perfect cell's atoms moved by up to 0.01 Å, which gained 0.01 eV, and the defect's structures were given the same moves beforehand. The valence-band top is the perfect cell's highest level, moved by r²SCAN's step from its k-point to the true top, and the gap of 4.1 eV is DD-RSH-CAM's by our DFT code. DD-RSH-CAM's share of exact exchange falls from 100% at short range to 18% at long range, which is the inverse of the crystal's electronic permittivity, and is half way between at 0.4 Å.", "With r²SCAN, VASP also relaxed the states that are stable or nearly so in a larger supercell, of 192 atoms whose images lie 15.2 Å apart, and corrected them likewise. That changed their energies by −0.03 eV at +1, −0.01 eV at 0 and +0.03 eV at −1. DD-RSH-CAM wasn't run in that cell, and its energies at those charges are given the same changes.", "As the Fermi level rises through the gap, the defect's charge goes from +1 to −1. (+1/−1) lies 3.72 eV above the valence-band top and 0.39 eV below the conduction-band bottom. It takes more than one electron at once, but there the charge 0 lies 0.01 eV higher, so near that a negative U isn't shown.", "Counting from the valence-band top, the study from r²SCAN's energies, in HSE06's gap of 3.4 eV, has (+1/0) at 2.75 eV. That puts (+1/0) 0.65 eV below HSE06's conduction-band bottom. That study's energy at a charge of 0 isn't plain r²SCAN's, whose self-interaction tends to spread a carrier. The trapped electron's energy is taken from its orbital, as calculated in the same structure without that carrier. Not all of that study's levels are settled.", "At a charge of +1, it has 4 S at 2.44 Å, where Zn had 4 S at 2.33 Å. At a charge of −1, it has 4 S at 2.69 to 2.96 Å and 1 Zn at 3.12 Å, where Zn had 4 S at 2.33 Å, and lies 0.7 Å off the site, and one S atom has moved 1.1 Å away from the defect's site.", "The defect's own relaxation in DD-RSH-CAM gained 0.06 eV at +1, 0.06 eV at 0 and 0.06 eV at −1. With self-interaction taken out, the study in r²SCAN traps an electron 0.65 eV from the conduction-band bottom, at a charge of 0. Methods can differ by half an eV or more on such a carrier, even on one structure.", "The following capture's numbers are only for information, and aren't settled, since one of its two states isn't counted as stable. At a charge of −1 the defect can capture a hole from the valence-band top, which frees 3.71 eV. The atoms then move, by 7.9 amu^½ Å in mass-weighted distance, and give 1.00 eV to phonons, so the emission peaks at 2.70 eV. Of that relaxation, 0.09 eV is the correction for the cell's size, mostly for the ions' polarisation beyond it. The motion and its forces are only those within the cell. By the forces that set off that motion, the phonons' mean energy is 24 meV, and so the Huang–Rhys factor is 41. That makes the band 0.37 eV wide at half its height in the cold, and 0.56 eV at 300 K. The two states' parabolas cross 1.8 eV up, which is the classical barrier to capture without light. Any error in DD-RSH-CAM's gap passes into these energies. This capture is at the level (0/−1), 3.71 eV above the valence-band top and 0.40 eV below the conduction-band bottom. That isn't among the levels above, since the state at a charge of 0 misses being stable by 0.01 eV where it comes nearest. In that state, with one unpaired electron and 45% of the atoms' spin on one In, it has 4 S at 2.58 Å, where Zn had 4 S at 2.33 Å.", "The levels on the other sites are only for information, and are from r²SCAN's energies in the first supercell, counted from HSE06's valence-band top. On Zn1 it costs 0.01 eV more in mid-gap, and has (+1/0) at 2.75 eV. On Zn3 it costs 0.01 eV more in mid-gap, and has (+1/0) at 2.76 eV; (0/−1) unsettled at 3.34 eV.", "No starting structure put a second electron into the first one's distortion, so a state with two may lie lower than any here, which would deepen its level or add one.", "Another form of this crystal is 1 meV per atom lower, so this one may be unstable to a distortion that this supercell can't hold."]}, "run_times": {"this_property": ["Our DFT code, r²SCAN DFPT permittivity and Born charges with their ground state (12 atoms, 98 k-points, further k-points of its own for the field's response): 18 s on 16 vCPUs (AMD EPYC).", "Our DFT code, RPA@r²SCAN dielectric matrix at one q-point with its ground state (12 atoms, 4 k-points, 980 empty bands, 150 eV screening cutoff): 19 s on 16 vCPUs (AMD EPYC).", "Our DFT code, DD-RSH-CAM single point (12 atoms, 72 k-points): 59 s on 16 vCPUs (AMD EPYC).", "Our DFT code, r²SCAN single point (12 atoms, 72 k-points): 22 s on 4 vCPUs (Intel Xeon).", "Our DFT code, HSE06 single point (12 atoms, 72 k-points): 31 s on 16 vCPUs (AMD EPYC).", "Our DFT code, r²SCAN single point with band energies (12 atoms, 128 k-points, bands at 4 k-points): 31 s on 4 vCPUs (Intel Xeon).", "Our DFT code, r²SCAN DFPT Γ-point phonons, permittivity and Born charges with their ground state (12 atoms, 98 k-points, further k-points of its own for the field's response): 44 s on 16 vCPUs (AMD EPYC).", "pydefect, finite-size charge corrections, 58 runs: 2 to 7 s each on 4 vCPUs, summing to 2.5 min.", "Its runs, timed or not, include those on the perfect crystal, and the semilocal search for the defect's structures."]}}